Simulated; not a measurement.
{"series": "H that takes the H off one passivated site (at H121, a dangling bond on Si, backed by three Si (a centre of the Pb family)) in a stack of SiO₂ on strained Si₀.₇₅Ge₀.₂₅(110), by that H", "what_changes": "that H", "about": "These values are gathered from the members' own records, and the series may have further members that aren't given here. A pair of members is compared in the methods that have both. The methods disagree on it if two put it in opposite orders, each by more than any stated margin, and it's otherwise too close to tell if one is within that margin. Signs are counted likewise. A percentage is null where the mean size is within the margin. Agreement between methods doesn't show that they're right.", "quantities": [{"quantity": "the barrier from the start, in eV", "methods_and_checks": ["Plane-wave PAW DFT, with waves that fade out about a cutoff of 510 eV and end at 561, the one k-point (¼, ¼, ¼) and 0.01 eV of Gaussian smearing. A learned potential proposed each route, and r²SCAN and HSE06 each relaxed its ends and its elastic band, unless a member's note says otherwise. The other hybrids are single points on HSE06's path, and the other functionals on r²SCAN's. Each member has its own lowest route, so the partner atoms can differ, as well as what the series changes. A route has a start and an end. Each is this route's own local minimum, with the reactants or the products side by side, and their lowest form can lie well under it. A site alone was relaxed once from the clean stack's structure, with no search for lower forms. Against 10 measured activation energies of H₂'s reaction with dangling bonds and of the H's loss, with zero-point terms, HSE06 was 0.35 eV off on average (16% of their size). That missed our marks, but beat predicting no change between like cases. The others' mean misses were: HISS 0.36 eV (17%), r²SCAN 0.39 eV (18%). At the Si and Ge of a channel, its barriers counted from H₂ in the gas were on average 0.33 eV too low (21%), and its energies to free an H atom 0.48 eV too high (18%). Some of the measured barriers count from H₂ dissolved in the oxide, which could move that first error by 0.1 eV (6%) either way. Those are all in Si, SiGe, SiC or SiO₂, and no other material's, passivant's or step's energy was checked."], "members": [{"member": "H in a bond of the channel, with the charge +1", "note": "The step is Si–H + H in a bond of the channel → bare Si + H₂, in a cell of charge +1.", "HSE06": 0.93, "HISS": 1.09, "r²SCAN": 0.93}, {"member": "H in a bond of the channel, with the charge −1", "note": "The step is Si–H + H in a bond of the channel → bare Si + H₂, in a cell of charge −1. In HSE06 and r²SCAN H233 starts on Si109 alone, and not midway in a bond.", "HSE06": 0.76, "HISS": 0.91, "r²SCAN": 0.67}, {"member": "a proton on an anion", "note": "The step is Si–H + H on an anion → bare Si + H₂, in a cell of charge +1.", "HSE06": 0.79, "HISS": 0.93, "r²SCAN": 0.65}], "agreement": {"margin": 0.05, "all methods": {"on_each_member's_sign": {"agree": 3, "disagree": 0}, "on_each_pair's_order": {"agree": 2, "disagree": 0, "too_close_to_tell": 1}}, "HISS against HSE06": {"on_each_member's_sign": {"agree": 3, "disagree": 0}, "on_each_pair's_order": {"agree": 2, "disagree": 0, "too_close_to_tell": 1}, "mean_difference": 0.15, "mean_absolute_difference_as_percent_of_the_mean_size": 18.1, "mean_absolute_difference_in_changes_between_members_as_percent_of_their_mean_size": 11.8}, "r²SCAN against HSE06": {"on_each_member's_sign": {"agree": 3, "disagree": 0}, "on_each_pair's_order": {"agree": 2, "disagree": 0, "too_close_to_tell": 1}, "mean_difference": -0.0767, "mean_absolute_difference_as_percent_of_the_mean_size": 9.3, "mean_absolute_difference_in_changes_between_members_as_percent_of_their_mean_size": 82.4}}}, {"quantity": "the reverse barrier, in eV", "methods_and_checks": ["Plane-wave PAW DFT, with waves that fade out about a cutoff of 510 eV and end at 561, the one k-point (¼, ¼, ¼) and 0.01 eV of Gaussian smearing. A learned potential proposed each route, and r²SCAN and HSE06 each relaxed its ends and its elastic band, unless a member's note says otherwise. The other hybrids are single points on HSE06's path, and the other functionals on r²SCAN's. Each member has its own lowest route, so the partner atoms can differ, as well as what the series changes. A route has a start and an end. Each is this route's own local minimum, with the reactants or the products side by side, and their lowest form can lie well under it. A site alone was relaxed once from the clean stack's structure, with no search for lower forms. Against 10 measured activation energies of H₂'s reaction with dangling bonds and of the H's loss, with zero-point terms, HSE06 was 0.35 eV off on average (16% of their size). That missed our marks, but beat predicting no change between like cases. The others' mean misses were: HISS 0.36 eV (17%), r²SCAN 0.39 eV (18%). At the Si and Ge of a channel, its barriers counted from H₂ in the gas were on average 0.33 eV too low (21%), and its energies to free an H atom 0.48 eV too high (18%). Some of the measured barriers count from H₂ dissolved in the oxide, which could move that first error by 0.1 eV (6%) either way. Those are all in Si, SiGe, SiC or SiO₂, and no other material's, passivant's or step's energy was checked."], "members": [{"member": "H in a bond of the channel, with the charge +1", "note": "The step is Si–H + H in a bond of the channel → bare Si + H₂, in a cell of charge +1.", "HSE06": 0.58, "HISS": 0.62, "r²SCAN": 0.6}, {"member": "H in a bond of the channel, with the charge −1", "note": "The step is Si–H + H in a bond of the channel → bare Si + H₂, in a cell of charge −1. In HSE06 and r²SCAN H233 starts on Si109 alone, and not midway in a bond.", "HSE06": 0.91, "HISS": 1.03, "r²SCAN": 0.88}, {"member": "a proton on an anion", "note": "The step is Si–H + H on an anion → bare Si + H₂, in a cell of charge +1.", "HSE06": 0.38, "HISS": 0.44, "r²SCAN": 0.41}], "agreement": {"margin": 0.05, "all methods": {"on_each_member's_sign": {"agree": 3, "disagree": 0}, "on_each_pair's_order": {"agree": 3, "disagree": 0}}, "HISS against HSE06": {"on_each_member's_sign": {"agree": 3, "disagree": 0}, "on_each_pair's_order": {"agree": 3, "disagree": 0}, "mean_difference": 0.0733, "mean_absolute_difference_as_percent_of_the_mean_size": 11.8, "mean_absolute_difference_in_changes_between_members_as_percent_of_their_mean_size": 15.1}, "r²SCAN against HSE06": {"on_each_member's_sign": {"agree": 3, "disagree": 0}, "on_each_pair's_order": {"agree": 3, "disagree": 0}, "mean_difference": 0.00667, "mean_absolute_difference_as_percent_of_the_mean_size": 4.3, "mean_absolute_difference_in_changes_between_members_as_percent_of_their_mean_size": 11.3}}}, {"quantity": "the reaction energy, in eV", "methods_and_checks": ["Plane-wave PAW DFT, with waves that fade out about a cutoff of 510 eV and end at 561, the one k-point (¼, ¼, ¼) and 0.01 eV of Gaussian smearing. A learned potential proposed each route, and r²SCAN and HSE06 each relaxed its ends and its elastic band, unless a member's note says otherwise. The other hybrids are single points on HSE06's path, and the other functionals on r²SCAN's. Each member has its own lowest route, so the partner atoms can differ, as well as what the series changes. A route has a start and an end. Each is this route's own local minimum, with the reactants or the products side by side, and their lowest form can lie well under it. A site alone was relaxed once from the clean stack's structure, with no search for lower forms. Against 10 measured activation energies of H₂'s reaction with dangling bonds and of the H's loss, with zero-point terms, HSE06 was 0.35 eV off on average (16% of their size). That missed our marks, but beat predicting no change between like cases. The others' mean misses were: HISS 0.36 eV (17%), r²SCAN 0.39 eV (18%). At the Si and Ge of a channel, its barriers counted from H₂ in the gas were on average 0.33 eV too low (21%), and its energies to free an H atom 0.48 eV too high (18%). Some of the measured barriers count from H₂ dissolved in the oxide, which could move that first error by 0.1 eV (6%) either way. Those are all in Si, SiGe, SiC or SiO₂, and no other material's, passivant's or step's energy was checked."], "members": [{"member": "H in a bond of the channel, with the charge +1", "note": "The step is Si–H + H in a bond of the channel → bare Si + H₂, in a cell of charge +1.", "HSE06": 0.35, "HISS": 0.46, "r²SCAN": 0.33}, {"member": "H in a bond of the channel, with the charge −1", "note": "The step is Si–H + H in a bond of the channel → bare Si + H₂, in a cell of charge −1. In HSE06 and r²SCAN H233 starts on Si109 alone, and not midway in a bond.", "HSE06": -0.15, "HISS": -0.12, "r²SCAN": -0.21}, {"member": "a proton on an anion", "note": "The step is Si–H + H on an anion → bare Si + H₂, in a cell of charge +1.", "HSE06": 0.41, "HISS": 0.49, "r²SCAN": 0.25}], "agreement": {"margin": 0.05, "all methods": {"on_each_member's_sign": {"agree": 3, "disagree": 0}, "on_each_pair's_order": {"agree": 2, "disagree": 1}}, "HISS against HSE06": {"on_each_member's_sign": {"agree": 3, "disagree": 0}, "on_each_pair's_order": {"agree": 2, "disagree": 0, "too_close_to_tell": 1}, "mean_difference": 0.0733, "mean_absolute_difference_as_percent_of_the_mean_size": 24.2, "mean_absolute_difference_in_changes_between_members_as_percent_of_their_mean_size": 14.3}, "r²SCAN against HSE06": {"on_each_member's_sign": {"agree": 3, "disagree": 0}, "on_each_pair's_order": {"agree": 2, "disagree": 1}, "mean_difference": -0.08, "mean_absolute_difference_as_percent_of_the_mean_size": 26.4, "mean_absolute_difference_in_changes_between_members_as_percent_of_their_mean_size": 25.0}}}]}